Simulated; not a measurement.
{"formula": "Mn13Si2", "space_group": "P-1", "property": "altermagnetism and spin splitting", "method": {"name": "r²SCAN", "program": "dft", "known_error": "Its classing of a given order agreed with a second analysis for all 137 antiferromagnets in our tests, so it is as sure as the calculated order and structure."}, "notes": ["These values belong to the calculated collinear order, which may well not be the real one, and another order would have others.", "The remaining notes are on the crystal's structure and ground state.", "r²SCAN can give a metal moments that are too large, or that the real one lacks, and can choose the wrong order.", "r²SCAN's large moments on Mn made several metals' volumes over 5% too large in our tests."], "caution": "The crystal's structure or ground state is in some doubt; see the notes after the results.", "values": {"is_altermagnet": false, "largest_spin_moment_within_a_sphere_μB": 3.51}, "structure": {"cell": {"a": 4.562, "b": 6.988, "c": 7.214, "alpha": 105.25, "beta": 103.03, "gamma": 109.23}, "sites": [["Mn", "1a", 0, 0, 0], ["Mn", "2i", 0.0193, 0.5325, 0.3354], ["Mn", "2i", 0.2032, 0.4082, 0.0017], ["Mn", "2i", 0.2303, 0.9345, 0.3333], ["Mn", "2i", 0.3675, 0.2626, 0.6678], ["Mn", "2i", 0.4008, 0.8067, -0.0024], ["Mn", "2i", 0.4143, 0.3229, 0.3336], ["Si", "2i", 0.1812, 0.8698, 0.666]], "relaxed_in": "r²SCAN", "starting_structure": "a calculated one from the Alexandria database"}, "ground_state": {"method": "r²SCAN", "program": "dft", "energy_above_hull_meV_per_atom": 80, "magnetic_order": "antiferromagnetic", "kind_of_order_is_decided_in_this_method": false}, "notes_on_the_results": {"notes": ["In the calculated order, spins are parallel out to 2.54 Å, and opposed in all of the Mn2–Mn2 pairs at 2.56 Å and in all of the Mn3–Mn3 pairs at 2.58 Å. An element's sites are numbered as they come in the structure. The real crystal's pattern can be another.", "It isn't an altermagnet, since a translation takes one spin's atoms to the other's, which makes the two spins' bands the same at every k-point. None of the orders that were searched is one.", "The remaining notes are on the crystal's structure and ground state.", "The crystal's relaxation moved far from the starting structure.", "The magnetic order is undecided, since the lowest states are too close to rank with confidence."]}}